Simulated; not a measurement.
{"series": "TaCp2* (Cp is cyclopentadienyl, C5H5), on the clean faces of conductors", "what_changes": "the face", "about": "These values are gathered from the members' own records, and the series may have further members that aren't given here. A pair of members is compared in the methods that have both. The methods disagree on it if two put it in opposite orders, each by more than any stated margin, and it's otherwise too close to tell if one is within that margin. Signs are counted likewise. A percentage is null where the mean size is within the margin. Agreement between methods doesn't show that they're right.", "quantities": [{"quantity": "the energy of Ta(solid) + 10 CH4(g) → TaCp2* + 15 H2(g), in eV", "methods_and_checks": ["Plane-wave PAW DFT. rev-vdW-DF2 made the structures and vibrations, from starts that learned potentials proposed, and r²SCAN+rVV10, optB88-vdW and RPBE are single points on those structures. optB88-vdW is close kin to rev-vdW-DF2, so their agreement shows little, and RPBE has no dispersion, so it binds large fragments too weakly. A star marks what is adsorbed. Each fragment is alone in its cell on a clean face, where a film that grows is crowded and rough. Energies are electronic, with no zero-point energy unless they say so. Against 9 binding energies of H, O and small molecules on Ru, Rh and Ir, derived from measurements, the mean absolute error was 0.33 eV (29% of the mean size) in rev-vdW-DF2, 0.49 (43%) in r²SCAN+rVV10, 0.33 (29%) in optB88-vdW and 0.29 (25%) in RPBE. In rev-vdW-DF2, all of them were too strong. RPBE's error is mostly that of NH₃ and two alkanes, which it binds too weakly or not at all. In rev-vdW-DF2, 7 differences between them of over 0.2 eV (0.61 on average) were 25% off, and 100% had the right sign. So rev-vdW-DF2 missed our pass mark (0.2 eV and 25%, with differences under 50% off and 85% right in sign). Trends between faces are barely tested. No measured case had a halogen, a precursor or a large ligand, or was on Mo or a compound. In all 26 whole reactions that were checked against tabulated enthalpies (of metal halides, carbonyls and RuO₄), all four methods put the way from the gaseous precursor to the film too far uphill, by a mean 1.6 to 1.9 eV a molecule (47% to 57% of the mean size). Their spread doesn't show this error, and how it's shared among the steps is unknown."], "members": [{"member": "TaSi₂(10-12)", "rev-vdW-DF2": 9.91, "r²SCAN+rVV10": 11.11, "optB88-vdW": 9.89, "RPBE": 12.64}, {"member": "ε-TaN(10-11)", "rev-vdW-DF2": 7.73, "r²SCAN+rVV10": 8.81, "optB88-vdW": 7.76, "RPBE": 11.27}], "agreement": {"margin": 0.05, "all methods but RPBE": {"on_each_member's_sign": {"agree": 2, "disagree": 0}, "on_each_pair's_order": {"agree": 1, "disagree": 0}}, "all methods": {"on_each_member's_sign": {"agree": 2, "disagree": 0}, "on_each_pair's_order": {"agree": 1, "disagree": 0}}, "r²SCAN+rVV10 against rev-vdW-DF2": {"on_each_member's_sign": {"agree": 2, "disagree": 0}, "on_each_pair's_order": {"agree": 1, "disagree": 0}, "mean_difference": 1.14, "mean_absolute_difference_as_percent_of_the_mean_size": 12.9, "mean_absolute_difference_in_changes_between_members_as_percent_of_their_mean_size": 5.5}, "optB88-vdW against rev-vdW-DF2": {"on_each_member's_sign": {"agree": 2, "disagree": 0}, "on_each_pair's_order": {"agree": 1, "disagree": 0}, "mean_difference": 0.005, "mean_absolute_difference_as_percent_of_the_mean_size": 0.3, "mean_absolute_difference_in_changes_between_members_as_percent_of_their_mean_size": 2.3}, "RPBE against rev-vdW-DF2": {"on_each_member's_sign": {"agree": 2, "disagree": 0}, "on_each_pair's_order": {"agree": 1, "disagree": 0}, "mean_difference": 3.13, "mean_absolute_difference_as_percent_of_the_mean_size": 35.5, "mean_absolute_difference_in_changes_between_members_as_percent_of_their_mean_size": 37.2}}}]}